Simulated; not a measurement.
{"formula": "ZnAu2F8", "space_group": "P2_1/c", "property": "point defect", "of": {"defect": "Cl on F's site", "site": ["F", "4e", 0.4357, 0.7006, 0.2783]}, "method": {"name": "r²SCAN supercell at one k-point, searched from several starting structures in PBEsol, relaxed in VASP, given its energies by single points in our DFT code, corrected for its size, and set against HSE06's band edges", "program": "VASP 6.6.1 for the supercells' structures, with our DFT code for their energies, our DFT code for the band edges and the permittivity, and pydefect 0.10.1 for the correction", "known_error": "This sort of defect wasn't checked systematically, but donors' levels deeper than 0.1 eV were 0.4 eV from measured ones on average, and anion vacancies' 0.6 eV, and localised holes were up to 0.8 eV too deep; formation energies were 0.5 eV off for Schottky and Frenkel pairs, nearly all in halides, and a like calculation of neutral oxygen vacancies was 0.8 eV off. All those tests but the oxygen vacancies' had VASP's energies for the supercells, and not our DFT code's. The cells weren't relaxed again in our DFT code, which would usually change the energies only slightly."}, "notes": ["An electron that might trap itself beside it wasn't sought. Only the nearest neighbours are listed, so longer bonds may be left out. HSE06 often makes so wide a gap too narrow, by a few tenths of an eV or, in the widest, by over 2 eV, so levels may lie further from one edge or both than is given, and one just inside the true gap may be missed. The edges' error also passes into the formation energies of charged states, and of those with a shallow or localised carrier.", "The remaining notes are on the crystal's structure and ground state.", "In our tests on compounds of Rh, Ir, Pd, Pt or Au with oxygen or a halogen, the gap in r²SCAN was typically 30 to 50% narrower than HSE06's, which may itself be too wide."], "caution": "Some of these results are doubtful; see the notes after them.", "values": {"host_band_gap_eV": 3.92, "stable_charges": [1, 0], "transition_levels": [{"charges": "+1/0", "above_valence_band_eV": 1.09, "below_conduction_band_eV": 2.82, "kind": "hole localised at the defect"}], "formation_energy_with_fermi_level_at_valence_band_top_eV": {"+1": 0.02, "0": 1.11}, "formation_energy_with_fermi_level_in_mid_gap_eV": 1.11, "growth_for_these_energies": {"favours_the_defect": "most", "chemical_potentials_from_elements_at_0_K_eV": {"Cl": -1.2, "F": -1.6}, "in_equilibrium_with": ["elemental Au", "Cl₂ gas at 1000 K and 1 bar", "solid ZnF₂ from the Materials Project"]}, "unpaired_electrons": {"+1": 1, "0": 0}}, "structure": {"cell": {"a": 5.517, "b": 5.509, "c": 10.777, "beta": 109.73}, "sites": [["Zn", "2a", 0, 0, 0], ["Au", "4e", 0.3673, 0.2057, 0.3367], ["F", "4e", 0.0674, 0.1004, 0.1914], ["F", "4e", 0.1657, 0.2052, 0.4561], ["F", "4e", 0.329, 0.6902, 0.5199], ["F", "4e", 0.4357, 0.7006, 0.2783]], "relaxed_in": "r²SCAN", "starting_structure": "a measured one from the Crystallography Open Database"}, "ground_state": {"method": "r²SCAN", "program": "our DFT code", "energy_above_hull_meV_per_atom": 0, "magnetic_order": "none"}, "notes_on_the_results": {"notes": ["Charges from +2 to −2 were calculated, in a supercell of 88 atoms whose images lie 11.0 Å apart. There, at one mean-value k-point, away from Γ, VASP relaxed 16 defect structures with PBEsol, and then, with r²SCAN, the best at each charge that the defect held. A relaxation stops, often at its first step in the second functional, once it is predicted to gain under 4 meV more in the first or 8 meV in the second, and that gain is counted. One that runs out of steps may have up to 50 meV left. The size correction (after Kumagai and Oba) uses a static permittivity of 4.1 to 6.7 by axis. Of three sites it is on the one that is lowest at a charge of 0, by 0.05 and 0.07 eV in PBEsol. Its other charges were started only there, and on another site its levels may differ. Of the four sites that F has, only three were calculated.", "Aligned by the mean electrostatic potential, HSE06's valence-band top lies 1.06 eV below r²SCAN's, and its conduction-band bottom 0.64 eV above r²SCAN's, whose gap is 2.21 eV with the supercell's settings. These values leave out spin–orbit coupling, which narrows the ground state's gap by 0.09 eV. Unless it is said below, a deep level stays put while those edges move, so its depth changes by that edge's shift.", "The formation energies and levels are from single points in our DFT code with r²SCAN, at the same k-point, on the structures that VASP relaxed: the perfect cell's and the defect's at charges of +2, +1 and 0, and also as the trapped hole distorts it. The elements' energies are our DFT code's too, as the chemical potentials are. The structures, the spins, the orbitals that decide which states count and the relaxation that follows a capture are VASP's. So are r²SCAN's own gap and band edges above, and the energy by which the perfect crystal traps a carrier, which therefore compares only roughly with the energies here.", "At the level (+1/0) the hole is localised on and around one Cl (one with 2 Au neighbours). Its energy is taken from the orbital that it empties, in the distorted cell with that orbital filled, since r²SCAN would spread it out, and moves with the valence-band top from r²SCAN to HSE06. In our tests holes that spread this far over their neighbours came out 0.2 to 0.3 eV too deep in a cell of the usual size.", "At a charge of 0, it has 1 Au at 2.21 Å, where F had 1 Au at 1.90 Å. At a charge of +1 the defect has the localised hole. 37% of its orbital is on one Cl, with 47% in all on three Au nearby. The Cl's 2 bonds to Au, of 2.21 to 2.94 Å, shorten by between 0.00 and 0.14 Å.", "The following capture's numbers are only for information, and aren't settled, since the carrier is loosely trapped, and in GaN such a one's emission came out 0.8 eV too low. At a charge of +1 the defect can capture an electron from the conduction-band bottom, which frees 2.82 eV. The atoms then move, by 3.3 amu^½ Å in mass-weighted distance, and give 0.51 eV to phonons, so the emission peaks at 2.32 eV. Of that relaxation, 0.26 eV is the correction for the cell's size, mostly for the ions' polarisation beyond it. The motion and its forces are only those within the cell. By the forces that set off that motion, the phonons' mean energy is 44 meV, and so the Huang–Rhys factor is 12. That makes the band 0.35 eV wide at half its height in the cold, and 0.42 eV at 300 K. The two states' parabolas cross 2.6 eV up, which is the classical barrier to capture without light. Any error in HSE06's gap passes into these energies.", "By this method a hole also traps itself in the perfect crystal, by 0.55 eV, so no more than the rest of its depth binds it to the defect.", "With the Fermi level at the valence-band top, the formation energy is 1.88 eV at a charge of +2. By these runs that charge is never stable, and in a larger cell the defect may not keep it.", "Cl₂ and F₂ are taken as no richer than at 1000 K and 1 bar, and all else is at 0 K. The supercell's shape and volume were held, and the strain around this Cl reaches its images, so the formation energies may be too high or too low.", "The remaining notes are on the crystal's structure and ground state.", "Learned potentials relaxed some other structures of this formula and put them higher, and DFT didn't calculate them, so one may still be lower."]}, "run_times": {"this_property": ["Our DFT code, r²SCAN single point (22 atoms, 36 k-points): 16 s on 4 vCPUs (AMD EPYC).", "Our DFT code, HSE06 single point with band energies (22 atoms, 32 k-points, bands at 1 k-point): 2.0 min on 16 vCPUs (AMD EPYC).", "Our DFT code, r²SCAN single point with band energies (22 atoms, 72 k-points, bands at 4 k-points): 27 s on 4 vCPUs (AMD EPYC).", "Our DFT code, r²SCAN DFPT Γ-point phonons, permittivity and Born charges with their ground state (22 atoms, 48 k-points, further k-points of its own for the field's response): 1.8 min on 16 vCPUs (AMD EPYC).", "pydefect, finite-size charge corrections, 18 runs: 2 to 5 s each on 4 vCPUs (AMD EPYC), summing to 55 s.", "Our DFT code, r²SCAN single point, 5 runs (88 atoms, 1 k-point): from 33 s to 84 s on 4 vCPUs (Intel Xeon), summing to 4.4 min.", "Our DFT code, r²SCAN single point with band energies (22 atoms, 72 k-points, bands at 14 k-points): 41 s on 4 vCPUs (Intel Xeon).", "Its runs, timed or not, include those on the perfect crystal, and any on an element, but not those behind its hull of competing phases."]}}